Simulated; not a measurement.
{"formula": "CaFeCuC", "space_group": "P4/nmm", "property": "magnetocrystalline anisotropy and orbital moments", "method": {"name": "r²SCAN with spin–orbit coupling, in the projected form, by second variation, summed by tetrahedra", "program": "dft", "known_error": "On 20 ferromagnetic metals in our tests, given their measured structures and orders, it had the measured easy direction for 16 and the anisotropy constant within a factor of two for 10, but another order can reverse its sign. r²SCAN has no unique form for spins that can tilt. On 60 random magnets with small cells, in the DFT code but with smearing, older PAW data and coarser k-meshes, the spin–orbit part in its multicollinear form, which we trust less, differed from the projected form's by a median of 21%, and had the other sign for 6. In the projected form, second variation came within 10% of self-consistent runs for 56 of the 58 of those that had both."}, "notes": ["In the calculated order, spins are opposed in all of the Fe–Fe pairs at 2.43 Å and in none at 3.43 Å. The real crystal's pattern can be another.", "The anisotropy is for 0 K, and includes the dipolar energy. We haven't tested the orbital moments against measurements.", "The remaining notes are on the crystal's structure and ground state.", "r²SCAN puts the magnetic metals Cr, Fe and Co too low in energy beside many of their compounds, so one that has been made can seem unstable, most of all where that element is among its competing phases."], "caution": "The crystal's structure or ground state is in some doubt; see the notes after the results.", "values": {"anisotropy_constant_MJ_per_m3": -0.16, "anisotropy_energy_meV_per_magnetic_atom": -0.06, "easy_plane_at_right_angles_to": "c", "direction_is_clear_of_the_k_point_error": true, "orbital_moments_μB": {"spins along c": {"Fe": 0.009}, "spins along a": {"Fe": 0.033}}}, "structure": {"origin_choice": 2, "cell": {"a": 3.434, "c": 9.851}, "sites": [["Ca", "2c", 0.25, 0.25, 0.2471], ["Fe", "2a", 0.75, 0.25, 0], ["Cu", "2b", 0.75, 0.25, 0.5], ["C", "2c", 0.25, 0.25, 0.9148]], "relaxed_in": "r²SCAN", "starting_structure": "a calculated one from the Alexandria database"}, "ground_state": {"method": "r²SCAN", "program": "dft", "energy_above_hull_meV_per_atom": 204, "magnetic_order": "antiferromagnetic", "kind_of_order_is_decided_in_this_method": false}, "notes_on_the_results": {"notes": ["Spin–orbit coupling is added to the collinear state by second variation. In r²SCAN the spin moments within atomic spheres are Fe ±0.97 μB.", "The spins lie in the plane at right angles to c. Along c they cost 0.060 meV per magnetic atom more, so K = −0.165 MJ/m³, to within about 0.064 from the k-points and how they are summed.", "In meV per magnetic atom, the energy along a less that along c is made of −0.052 from spin–orbit coupling in second variation with smearing, −0.014 from removing the smearing and +0.007 from the dipolar fields between the atoms (without a sample's shape). Half the change in each element's spin–orbit energy is Ca +0.000, Fe −0.054, Cu +0.001, C +0.001. That splits what two elements cause together equally between them, and would add up to the first part if second order were exact.", "Orbital moments are means over a site's atoms, projected on orthogonalised (Löwdin) atomic orbitals, in second variation, and positive where parallel to the atom's spin.", "The dipolar part is summed over the spin density of the run without spin–orbit coupling. It leaves out each atom's field on itself, taking an atom to be all the points that lie nearest to it. With touching spheres as the atoms, it would be +0.008 meV per magnetic atom, in place of +0.007.", "In its projected form, r²SCAN sees the spin density only along the direction that is being tested, so a tilt of the spins away from that direction has no exchange field.", "The finest k-mesh has 11,664 points. The directions' energies are summed on it by tetrahedra, which have no smearing but converge more slowly with the k-mesh. The density, the spin and orbital moments and the elements' shares have a Gaussian smearing of 0.1 eV. The PAW data and the cutoff, of 561 eV, are the defaults of the DFT code.", "The remaining notes are on the crystal's structure and ground state.", "The magnetic order is undecided, since the lowest states are too close to rank with confidence. DFT often gives a metal weak moments that the real one lacks, so this one's may not be real."]}, "run_times": {"this_property": ["r²SCAN single point (8 atoms, 432 k-points, spin-polarised): 69 s on 4 vCPUs (Intel Xeon).", "NumPy and SciPy, dipolar sum over the spin density: 8 s on 4 vCPUs (Intel Xeon).", "r²SCAN single point with force-theorem magnetic anisotropy, continued from the converged state, 2 runs (8 atoms, 432 k-points, spin-polarised): 8.9 min (3,456-point k-mesh for the non-self-consistent bands) and 19 min (11,664-point k-mesh for the non-self-consistent bands) on 4 vCPUs (Intel Xeon).", "Together these used 2.0 vCPU-hours."]}}